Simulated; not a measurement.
{"material": "amorphous Si₀.₉Ca₀.₁O₁.₉ on Si", "family": "amorphous insulators on silicon, germanium and other cubic channels", "design": {"channel": "Si", "host": "Si", "guest": "Ca", "share": 0.1, "nitrogen": 0}, "what": "one cell of amorphous Si₀.₉Ca₀.₁O₁.₉", "formula": "Ca4O76Si36", "method": "Quenched from the melt with the learned potential PET-MAD, which also gave the vibrations, and relaxed with its cell in r²SCAN (our DFT code). The gap with vibrations is from one snapshot, so its difference from the gap at rest is noisy. A gap is at Γ. It passes over one filled level for every 20 anions, and up to as many empty ones that are spread over fewer than ten atoms. The optical permittivity is from r²SCAN in VASP.", "check_against_measurements": {"summary": "This method failed its check, against internal photoemission from one group on 12 channels and photoemission from seven groups on silicon. Between channels, a change in the insulator's conduction edge over the channel's valence edge was 0.68 eV off (root mean square), where 0.5 was allowed and predicting no change gives 0.70. A change of insulator was 0.69 eV off for electrons, against 0.64, and 0.87 for holes, against 0.92. Without silica, both were about twice as far off as predicting no change. Against internal photoemission, the conduction edges of insulators other than silica lay 0.5 eV too low on silicon, on average, and 0.5 eV too high on germanium. Barriers for holes were 0.7 eV too high on average, and Al₂O₃'s and HfO₂'s on silicon 0.9 to 2.3 eV too high. Nine of the alloy channels weren't compared, SiGe among them. The channel's gap, which the barrier for electrons subtracts, is unchecked, as are the density, the permittivity and the bonds.", "properties": {}}, "caveats": ["By our own rule, a cell is partly crystallised if its cations' strongest Bragg peak is over half a perfect crystal's. Glassy ones have 0.15 to 0.4 of it, and some lie between.", "The hybrid's gaps of these glasses can miss those of real films by about 2 eV either way. Silica's is 9.9 eV against a measured 8.9 (Afanas'ev and Stesmans, 2000)."], "quench_ps": 13.8, "partly_crystallised": false, "density_g_cm3": 2.372, "optical_permittivity_zz": 2.238, "gap_ev": {"r2scan": 5.233, "hse06": 6.334, "dielectric_dependent_pbe0": 9.074, "dielectric_dependent_pbe0_with_vibrations": 8.731}, "cations": {"Ca": {"anions_around": 5.75, "median_bond_angstrom": 2.496}, "Si": {"anions_around": 4.0, "median_bond_angstrom": 1.62}}, "largest_force_left_ev_angstrom": 0.025, "structure_from_learned_potential": {"lattice_angstrom": [[11.918, 0.0, 0.0], [0.0, 11.918, 0.0], [0.0, 0.0, 11.918]], "sites_fractional": [["O", 0.4122, 0.4099, 0.9243], ["O", 0.0987, 0.5848, 0.7667], ["O", 0.4558, 0.4174, 0.5466], ["O", 0.46, 0.4221, 0.3358], ["Si", 0.4495, 0.1094, 0.4279], ["O", 0.3031, 0.5471, 0.4419], ["O", 0.2662, 0.9358, 0.8983], ["Si", 0.0997, 0.2693, 0.479], ["Si", 0.1825, 0.1653, 0.0387], ["Si", 0.8465, 0.6315, 0.3548], ["O", 0.908, 0.9835, 0.9508], ["Si", 0.6159, 0.8524, 0.9262], ["Si", 0.1231, 0.8795, 0.2949], ["O", 0.1906, 0.6215, 0.1675], ["Si", 0.7864, 0.3077, 0.6908], ["O", 0.468, 0.5701, 0.1724], ["Si", 0.9487, 0.333, 0.8664], ["Si", 0.8801, 0.6757, 0.0908], ["Si", 0.9924, 0.0753, 0.8946], ["Si", 0.6013, 0.7148, 0.4236], ["O", 0.0419, 0.3701, 0.7743], ["O", 0.8052, 0.9858, 0.6827], ["O", 0.0865, 0.2351, 0.1061], ["O", 0.6628, 0.8728, 0.7963], ["Si", 0.0599, 0.7021, 0.4604], ["Si", 0.1357, 0.4604, 0.7342], ["O", 0.4943, 0.3567, 0.1198], ["O", 0.6561, 0.9799, 0.273], ["O", 0.8685, 0.6291, 0.2196], ["O", 0.4714, 0.1765, 0.7556], ["O", 0.1102, 0.7999, 0.7949], ["Ca", 0.3297, 0.3009, 0.6318], ["O", 0.991, 0.3497, 0.5161], ["O", 0.35, 0.1258, 0.3332], ["O", 0.8535, 0.8078, 0.0839], ["O", 0.0855, 0.8185, 0.1787], ["Si", 0.431, 0.5025, 0.4461], ["Si", 0.594, 0.2113, 0.8116], ["O", 0.1753, 0.3649, 0.411], ["O", 0.3989, 0.1182, 0.5597], ["O", 0.4014, 0.9657, 0.7255], ["O", 0.6667, 0.0961, 0.8305], ["O", 0.1396, 0.7851, 0.39], ["O", 0.6172, 0.7215, 0.9601], ["O", 0.5505, 0.1919, 0.4183], ["Si", 0.1199, 0.7144, 0.0991], ["O", 0.8642, 0.5119, 0.4162], ["O", 0.7207, 0.1901, 0.2252], ["O", 0.0443, 0.1775, 0.3925], ["O", 0.2953, 0.4239, 0.1953], ["O", 0.1695, 0.2234, 0.5806], ["O", 0.4433, 0.9692, 0.2068], ["Si", 0.5275, 0.3867, 0.9917], ["Si", 0.8247, 0.9349, 0.047], ["O", 0.6548, 0.2805, 0.7111], ["O", 0.7132, 0.6603, 0.3561], ["Si", 0.5341, 0.9277, 0.3033], ["O", 0.3366, 0.7684, 0.8178], ["O", 0.0276, 0.9648, 0.3368], ["O", 0.2489, 0.4077, 0.7938], ["O", 0.8421, 0.0699, 0.3646], ["Ca", 0.6139, 0.3514, 0.4408], ["Si", 0.0041, 0.3436, 0.1106], ["O", 0.7856, 0.6055, 0.0222], ["Ca", 0.6463, 0.5789, 0.1821], ["O", 0.9139, 0.7132, 0.7319], ["O", 0.2701, 0.1021, 0.1223], ["O", 0.195, 0.7511, 0.995], ["O", 0.0837, 0.7216, 0.5907], ["O", 0.8594, 0.196, 0.6615], ["O", 0.5915, 0.026, 0.6417], ["O", 0.1109, 0.0788, 0.9605], ["O", 0.4866, 0.9779, 0.42], ["O", 0.5189, 0.606, 0.4388], ["Si", 0.7602, 0.064, 0.2564], ["Si", 0.1849, 0.4872, 0.4691], ["Si", 0.3838, 0.8966, 0.8399], ["Si", 0.3254, 0.0379, 0.2304], ["O", 0.0009, 0.048, 0.7612], ["O", 0.7009, 0.5892, 0.8012], ["Si", 0.2799, 0.3836, 0.9256], ["Si", 0.9117, 0.0689, 0.6608], ["O", 0.0734, 0.4406, 0.174], ["Si", 0.4299, 0.4482, 0.2037], ["O", 0.5483, 0.7936, 0.3223], ["Si", 0.6804, 0.6003, 0.9286], ["O", 0.2092, 0.4705, 0.0013], ["O", 0.252, 0.2543, 0.9598], ["O", 0.0063, 0.6571, 0.049], ["Si", 0.7782, 0.3106, 0.2522], ["Si", 0.4649, 0.068, 0.6671], ["O", 0.8314, 0.3642, 0.8052], ["Si", 0.1941, 0.4899, 0.1368], ["O", 0.9285, 0.7184, 0.4195], ["O", 0.8139, 0.3016, 0.3871], ["O", 0.6944, 0.4133, 0.2504], ["O", 0.8347, 0.0172, 0.1525], ["O", 0.6949, 0.9281, 0.0052], ["O", 0.97, 0.3915, 0.9863], ["O", 0.238, 0.9444, 0.2732], ["Si", 0.0434, 0.7049, 0.7214], ["O", 0.4904, 0.9032, 0.9229], ["O", 0.5849, 0.2803, 0.9266], ["O", 0.8912, 0.3191, 0.1783], ["Si", 0.6832, 0.996, 0.7373], ["Si", 0.9705, 0.0639, 0.4082], ["Ca", 0.7427, 0.7225, 0.6823], ["O", 0.7849, 0.3893, 0.5803], ["O", 0.0889, 0.5725, 0.4297], ["O", 0.6409, 0.7687, 0.5357], ["Si", 0.8719, 0.3897, 0.4725], ["O", 0.9409, 0.201, 0.8978], ["O", 0.6096, 0.4962, 0.9876], ["O", 0.18, 0.462, 0.6051], ["O", 0.966, 0.0374, 0.542], ["Si", 0.2156, 0.808, 0.8761]]}, "structure_after_r2scan": {"lattice_angstrom": [[12.108, -0.092, -0.137], [-0.092, 11.692, 0.13], [-0.137, 0.13, 11.807]], "sites_fractional": [["O", 0.4164, 0.3963, 0.9235], ["O", 0.1071, 0.5894, 0.7764], ["O", 0.4507, 0.4142, 0.5483], ["O", 0.4604, 0.4253, 0.3359], ["Si", 0.4555, 0.1125, 0.4261], ["O", 0.305, 0.5523, 0.4374], ["O", 0.2768, 0.9495, 0.8859], ["Si", 0.0936, 0.2788, 0.4775], ["Si", 0.1755, 0.162, 0.0392], ["Si", 0.8436, 0.6342, 0.35], ["O", 0.9009, 0.9827, 0.945], ["Si", 0.6173, 0.8395, 0.923], ["Si", 0.1193, 0.8871, 0.3104], ["O", 0.2045, 0.6246, 0.1604], ["Si", 0.7825, 0.306, 0.692], ["O", 0.471, 0.5675, 0.16], ["Si", 0.9536, 0.3367, 0.8624], ["Si", 0.8849, 0.6695, 0.085], ["Si", 0.9895, 0.0732, 0.8919], ["Si", 0.6073, 0.7137, 0.4222], ["O", 0.0466, 0.3724, 0.7713], ["O", 0.8061, 0.9749, 0.68], ["O", 0.0809, 0.2309, 0.1046], ["O", 0.664, 0.8605, 0.7932], ["Si", 0.0456, 0.7143, 0.4729], ["Si", 0.1405, 0.4658, 0.7349], ["O", 0.4959, 0.3473, 0.1242], ["O", 0.6495, 0.9867, 0.2625], ["O", 0.8659, 0.624, 0.2157], ["O", 0.4767, 0.1586, 0.7598], ["O", 0.1068, 0.8103, 0.801], ["Ca", 0.3294, 0.2951, 0.6338], ["O", 0.9864, 0.3515, 0.5241], ["O", 0.3554, 0.1293, 0.3313], ["O", 0.8572, 0.8034, 0.0803], ["O", 0.0821, 0.8042, 0.2075], ["Si", 0.4296, 0.5033, 0.4465], ["Si", 0.5972, 0.1989, 0.8162], ["O", 0.1612, 0.3807, 0.4072], ["O", 0.4048, 0.1155, 0.5578], ["O", 0.4112, 0.9431, 0.714], ["O", 0.6744, 0.0854, 0.8297], ["O", 0.1283, 0.8128, 0.4269], ["O", 0.6221, 0.7063, 0.9617], ["O", 0.5557, 0.1971, 0.4179], ["Si", 0.1208, 0.72, 0.1103], ["O", 0.8656, 0.5174, 0.4215], ["O", 0.7243, 0.1973, 0.2123], ["O", 0.0343, 0.1902, 0.3886], ["O", 0.3008, 0.419, 0.1917], ["O", 0.1698, 0.2277, 0.5744], ["O", 0.4357, 0.9669, 0.2061], ["Si", 0.5304, 0.3728, 0.9943], ["Si", 0.8222, 0.9313, 0.0433], ["O", 0.6542, 0.2795, 0.7193], ["O", 0.712, 0.6596, 0.3491], ["Si", 0.5327, 0.9299, 0.2996], ["O", 0.3224, 0.7616, 0.8355], ["O", 0.0247, 0.9792, 0.3277], ["O", 0.2531, 0.4083, 0.7906], ["O", 0.8369, 0.0715, 0.3588], ["Ca", 0.617, 0.3621, 0.4359], ["Si", 0.0073, 0.3461, 0.1092], ["O", 0.7951, 0.5959, 0.0114], ["Ca", 0.6455, 0.59, 0.1692], ["O", 0.9118, 0.7034, 0.7823], ["O", 0.2635, 0.0999, 0.1244], ["O", 0.1815, 0.7924, 0.0132], ["O", 0.0393, 0.7206, 0.6067], ["O", 0.8495, 0.1917, 0.6612], ["O", 0.5959, 0.0214, 0.6373], ["O", 0.1062, 0.0701, 0.9618], ["O", 0.4921, 0.9792, 0.4181], ["O", 0.5229, 0.6049, 0.4425], ["Si", 0.7569, 0.0676, 0.2473], ["Si", 0.1842, 0.5013, 0.4682], ["Si", 0.3853, 0.887, 0.8368], ["Si", 0.3229, 0.0373, 0.2335], ["O", 0.9985, 0.0479, 0.7578], ["O", 0.6942, 0.5808, 0.7921], ["Si", 0.2841, 0.3813, 0.9238], ["Si", 0.9074, 0.0665, 0.6571], ["O", 0.0846, 0.4413, 0.1689], ["Si", 0.4336, 0.4445, 0.2002], ["O", 0.5502, 0.794, 0.3204], ["Si", 0.6857, 0.5869, 0.9221], ["O", 0.2197, 0.4741, 0.9952], ["O", 0.2441, 0.2523, 0.9585], ["O", 0.0124, 0.6558, 0.0551], ["Si", 0.7814, 0.3186, 0.2466], ["Si", 0.4704, 0.0561, 0.6639], ["O", 0.8372, 0.3683, 0.8002], ["Si", 0.2037, 0.4906, 0.1311], ["O", 0.9225, 0.7281, 0.4121], ["O", 0.8138, 0.3043, 0.3841], ["O", 0.6983, 0.4219, 0.2442], ["O", 0.8297, 0.0158, 0.1476], ["O", 0.6933, 0.9179, 0.004], ["O", 0.975, 0.396, 0.9825], ["O", 0.2363, 0.9447, 0.2843], ["Si", 0.0345, 0.7052, 0.7451], ["O", 0.4936, 0.8882, 0.9188], ["O", 0.5843, 0.2622, 0.9343], ["O", 0.8958, 0.3304, 0.1785], ["Si", 0.6868, 0.9871, 0.734], ["Si", 0.9643, 0.0716, 0.4026], ["Ca", 0.7583, 0.7178, 0.6831], ["O", 0.7797, 0.3879, 0.5779], ["O", 0.0916, 0.5928, 0.4331], ["O", 0.6559, 0.7665, 0.5328], ["Si", 0.8696, 0.3901, 0.4746], ["O", 0.9443, 0.2021, 0.8949], ["O", 0.6167, 0.4812, 0.9855], ["O", 0.1796, 0.4742, 0.6046], ["O", 0.9604, 0.0406, 0.5377], ["Si", 0.2106, 0.8239, 0.8851]]}, "run_times": ["r²SCAN and HSE06 on the channel's crystal in our DFT code (8 atoms): 26 s on 16 vCPUs (Intel Xeon).", "melt, quench and vibrations of the glass with PET-MAD, 6 runs (116 atoms): 1,632 to 4,626 s each on 4 vCPUs (AMD EPYC, Intel Xeon).", "r²SCAN relaxation of the glass in our DFT code, 6 runs (116 atoms): 121 to 606 s each on 16 vCPUs (AMD EPYC, Intel Xeon).", "levels of the glass in our DFT code, once with HSE06 and twice with dielectric-dependent PBE0, 6 runs (116 atoms): 192 to 542 s each on 16 vCPUs (AMD EPYC, Intel Xeon).", "melt and quench of the insulator on the channel with PET-MAD, 10 runs (229 atoms): 772 to 1,442 s each on 16 vCPUs (AMD EPYC, Intel Xeon).", "r²SCAN relaxation of the stack in our DFT code, 10 runs (229 atoms): 102 to 323 s each on 16 vCPUs (AMD EPYC, Intel Xeon)."]}